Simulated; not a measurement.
{"material": "amorphous Si₀.₆La₀.₄O₁.₈ on InGaAs₂", "family": "amorphous insulators on silicon, germanium and other cubic channels", "design": {"channel": "InGaAs2", "host": "Si", "guest": "La", "share": 0.4, "nitrogen": 0}, "what": "one periodic stack of amorphous Si₀.₆La₀.₄O₁.₈ and InGaAs₂(001), with two interfaces", "formula": "Ga24In24La20As40O102Si30", "method": "A stack is periodic, with two abrupt interfaces on InGaAs₂(001), and has no native oxide, interlayer, hydrogen or fixed charge. Both of the channel's faces end in Ga and In. The insulator has just enough extra anions to take the electrons of the faces' cut bonds. The channel is an unstrained, ordered cell of eight atoms, and not a random alloy. The insulator was melted and quenched between the faces by the learned potential PET-MAD, with every mass set to 25 u, under restraints that keep the channel whole, its back bonds free of anions, the anions apart and the film unpolarised. Then r²SCAN relaxed it for up to about eight steps at one k-point, with the channel's inner planes held, and lined up the two sides by the potentials at their atoms. The insulator's edges are medians over 6 cells of the glass alone, which PET-MAD quenched and r²SCAN relaxed. They are from PBE0 with 1/ε∞ of exact exchange, in one snapshot of PET-MAD's zero-point and 300 K vibrations. The channel's edges are HSE06's at r²SCAN's lattice, with the valence edge raised as spin–orbit coupling raises r²SCAN's. The code is our DFT code, but for the channel's lattice and spin–orbit shift and the glass's ε∞, which are VASP's.", "check_against_measurements": {"summary": "This method failed its check, against internal photoemission from one group on 12 channels and photoemission from seven groups on silicon. Between channels, a change in the insulator's conduction edge over the channel's valence edge was 0.68 eV off (root mean square), where 0.5 was allowed and predicting no change gives 0.70. A change of insulator was 0.69 eV off for electrons, against 0.64, and 0.87 for holes, against 0.92. Without silica, both were about twice as far off as predicting no change. Against internal photoemission, the conduction edges of insulators other than silica lay 0.5 eV too low on silicon, on average, and 0.5 eV too high on germanium. Barriers for holes were 0.7 eV too high on average, and Al₂O₃'s and HfO₂'s on silicon 0.9 to 2.3 eV too high. Nine of the alloy channels weren't compared, SiGe among them. The channel's gap, which the barrier for electrons subtracts, is unchecked, as are the density, the permittivity and the bonds.", "properties": {}}, "caveats": ["The potential feels no long-range field, and it sets where the ions near the interface end up, and so the interface's dipole. Melting eight pairs again in r²SCAN moved their mean barriers by up to 0.7 eV, and the standard errors leave that out.", "A stack has a gap if r²SCAN gives it over 0.3 eV at its one k-point. The others are averaged in, and the mean is unsound if they are the majority.", "By our own rule, a cell is partly crystallised if its cations' strongest Bragg peak is over half a perfect crystal's. Glassy ones have 0.15 to 0.4 of it, and some lie between.", "The hybrid's gaps of these glasses can miss those of real films by about 2 eV either way. Silica's is 9.9 eV against a measured 8.9 (Afanas'ev and Stesmans, 2000)."], "this_stack": {"electron_barrier_ev": 3.388, "hole_barrier_ev": 3.445, "r2scan_gap_at_one_k_point_ev": 1.394}, "mean_of_all_stacks": {"electron_barrier_ev": 3.786, "hole_barrier_ev": 3.048, "percent_with_a_gap": 100.0}, "partly_crystallised": false, "strongest_bragg_peak_of_the_cations": 0.201, "mean_atom_of_the_channel_faces": {"bonds_to_insulator_anions": 2.188, "bonds_to_insulator_cations": 0.0, "bonds_along_the_face": 0.0, "share_with_under_four_bonds": 0.062}, "largest_force_left_ev_angstrom": 0.457, "quench_ps": 13.8, "structure_from_learned_potential": {"lattice_angstrom": [[11.782, 0.0, 0.0], [0.0, 11.782, 0.0], [0.0, 0.0, 32.682]], "sites_fractional": [["Ga", 0.0312, 0.9792, 0.444], ["In", 0.2424, 0.2591, 0.4545], ["Ga", 0.0099, 0.5395, 0.4509], ["In", 0.3283, 0.7799, 0.4482], ["Ga", 0.4883, 0.0345, 0.4458], ["In", 0.717, 0.2161, 0.4566], ["Ga", 0.4749, 0.4704, 0.4458], ["In", 0.7547, 0.7616, 0.4607], ["As", 0.113, 0.3899, 0.408], ["As", 0.3697, 0.1429, 0.4], ["As", 0.1419, 0.8549, 0.4016], ["As", 0.3984, 0.6193, 0.4017], ["As", 0.6201, 0.3654, 0.4064], ["As", 0.8922, 0.1223, 0.4132], ["As", 0.6139, 0.884, 0.4123], ["As", 0.8729, 0.6367, 0.4064], ["Ga", 0.9994, 0.2566, 0.3636], ["In", 0.2515, 0.0017, 0.3582], ["Ga", 0.0006, 0.7473, 0.3603], ["In", 0.2469, 0.4992, 0.3596], ["Ga", 0.5011, 0.2521, 0.3589], ["In", 0.754, 0.003, 0.3633], ["Ga", 0.5115, 0.7567, 0.3602], ["In", 0.7498, 0.4994, 0.3613], ["As", 0.1151, 0.125, 0.3154], ["As", 0.385, 0.375, 0.3154], ["As", 0.1151, 0.625, 0.3154], ["As", 0.385, 0.875, 0.3154], ["As", 0.6151, 0.125, 0.3154], ["As", 0.885, 0.375, 0.3154], ["As", 0.6151, 0.625, 0.3154], ["As", 0.885, 0.875, 0.3154], ["Ga", 0.0, 0.0, 0.2704], ["In", 0.25, 0.25, 0.2704], ["Ga", 0.0, 0.5, 0.2704], ["In", 0.25, 0.75, 0.2704], ["Ga", 0.5, 0.0, 0.2704], ["In", 0.75, 0.25, 0.2704], ["Ga", 0.5, 0.5, 0.2704], ["In", 0.75, 0.75, 0.2704], ["As", 0.1151, 0.375, 0.2253], ["As", 0.385, 0.125, 0.2253], ["As", 0.1151, 0.875, 0.2253], ["As", 0.385, 0.625, 0.2253], ["As", 0.6151, 0.375, 0.2253], ["As", 0.885, 0.125, 0.2253], ["As", 0.6151, 0.875, 0.2253], ["As", 0.885, 0.625, 0.2253], ["Ga", 0.0, 0.25, 0.1802], ["In", 0.25, 0.0, 0.1802], ["Ga", 0.0, 0.75, 0.1802], ["In", 0.25, 0.5, 0.1802], ["Ga", 0.5, 0.25, 0.1802], ["In", 0.75, 0.0, 0.1802], ["Ga", 0.5, 0.75, 0.1802], ["In", 0.75, 0.5, 0.1802], ["As", 0.1151, 0.125, 0.1352], ["As", 0.385, 0.375, 0.1352], ["As", 0.1151, 0.625, 0.1352], ["As", 0.385, 0.875, 0.1352], ["As", 0.6151, 0.125, 0.1352], ["As", 0.885, 0.375, 0.1352], ["As", 0.6151, 0.625, 0.1352], ["As", 0.885, 0.875, 0.1352], ["Ga", 0.9976, 0.0012, 0.092], ["In", 0.2523, 0.255, 0.0894], ["Ga", 0.0011, 0.5018, 0.091], ["In", 0.2582, 0.7434, 0.0882], ["Ga", 0.5005, 0.9981, 0.0909], ["In", 0.7543, 0.2481, 0.0905], ["Ga", 0.4872, 0.51, 0.0911], ["In", 0.7504, 0.7538, 0.0898], ["As", 0.1209, 0.3887, 0.0442], ["As", 0.3953, 0.1302, 0.0437], ["As", 0.1139, 0.8777, 0.0461], ["As", 0.3784, 0.617, 0.0379], ["As", 0.6133, 0.3857, 0.0528], ["As", 0.8856, 0.1184, 0.0457], ["As", 0.6186, 0.8838, 0.0457], ["As", 0.8978, 0.6365, 0.0455], ["Ga", 0.0247, 0.2307, 0.0088], ["In", 0.2235, 0.0355, 0.0089], ["Ga", 0.9682, 0.796, 0.0009], ["In", 0.1876, 0.5354, 0.9857], ["Ga", 0.5344, 0.2506, 0.0052], ["In", 0.7404, 0.0109, 0.996], ["Ga", 0.5205, 0.7426, 0.0033], ["In", 0.737, 0.5239, 0.0123], ["O", 0.1255, 0.3969, 0.6996], ["O", 0.0369, 0.6548, 0.7618], ["Si", 0.5731, 0.4793, 0.8728], ["O", 0.9445, 0.1471, 0.8832], ["O", 0.7894, 0.1642, 0.7469], ["O", 0.9971, 0.592, 0.5805], ["O", 0.6468, 0.1652, 0.9834], ["O", 0.1615, 0.7925, 0.618], ["La", 0.7057, 0.648, 0.7945], ["O", 0.3075, 0.269, 0.9175], ["O", 0.034, 0.5909, 0.6821], ["O", 0.0978, 0.9905, 0.6715], ["O", 0.8628, 0.7086, 0.8315], ["O", 0.9215, 0.2506, 0.5312], ["O", 0.3773, 0.7587, 0.6115], ["Si", 0.5254, 0.6374, 0.5177], ["O", 0.131, 0.1505, 0.9771], ["La", 0.3922, 0.5309, 0.612], ["O", 0.9413, 0.8352, 0.6892], ["O", 0.4414, 0.3799, 0.581], ["Si", 0.3338, 0.976, 0.7931], ["O", 0.5741, 0.129, 0.4776], ["O", 0.3855, 0.8495, 0.7763], ["O", 0.6612, 0.373, 0.8674], ["O", 0.2231, 0.9319, 0.8206], ["O", 0.3128, 0.0518, 0.7532], ["Si", 0.9667, 0.5967, 0.726], ["Si", 0.1386, 0.7627, 0.9218], ["La", 0.9541, 0.5597, 0.8675], ["La", 0.6204, 0.0079, 0.8319], ["O", 0.5273, 0.6124, 0.6649], ["O", 0.1119, 0.269, 0.4971], ["O", 0.376, 0.3691, 0.4691], ["O", 0.2605, 0.5406, 0.8076], ["O", 0.3094, 0.4761, 0.9442], ["O", 0.1869, 0.1005, 0.6112], ["Si", 0.5261, 0.8351, 0.7693], ["O", 0.2182, 0.6832, 0.9501], ["O", 0.4138, 0.7142, 0.5042], ["La", 0.6668, 0.0464, 0.6996], ["O", 0.9647, 0.1268, 0.8003], ["Si", 0.7626, 0.0058, 0.5898], ["La", 0.7497, 0.3681, 0.7289], ["O", 0.8, 0.4438, 0.8081], ["O", 0.6462, 0.7813, 0.9115], ["O", 0.4506, 0.4309, 0.8892], ["La", 0.7323, 0.2208, 0.9204], ["O", 0.8973, 0.9637, 0.5879], ["Si", 0.3891, 0.3718, 0.9305], ["O", 0.7809, 0.6798, 0.6012], ["O", 0.9443, 0.4602, 0.7375], ["La", 0.0466, 0.0923, 0.5688], ["O", 0.7068, 0.304, 0.5162], ["O", 0.9902, 0.2461, 0.7336], ["O", 0.4361, 0.7186, 0.8885], ["Si", 0.7213, 0.3388, 0.8235], ["La", 0.2524, 0.7737, 0.5517], ["O", 0.1476, 0.0467, 0.4736], ["Si", 0.2805, 0.8042, 0.6438], ["O", 0.0748, 0.6686, 0.4773], ["O", 0.5861, 0.1534, 0.8784], ["O", 0.7577, 0.1243, 0.5614], ["La", 0.9667, 0.8479, 0.7992], ["Si", 0.8178, 0.7887, 0.7096], ["O", 0.3059, 0.9385, 0.6526], ["O", 0.6499, 0.6851, 0.5045], ["O", 0.268, 0.141, 0.6846], ["Si", 0.1642, 0.9547, 0.8666], ["O", 0.5481, 0.7304, 0.7374], ["O", 0.1148, 0.3808, 0.782], ["O", 0.0268, 0.502, 0.952], ["O", 0.1552, 0.4827, 0.6264], ["O", 0.1077, 0.6855, 0.8816], ["O", 0.4686, 0.8227, 0.9597], ["La", 0.2439, 0.6946, 0.7494], ["O", 0.3031, 0.3275, 0.8237], ["Si", 0.1116, 0.517, 0.5788], ["Si", 0.0191, 0.3465, 0.5175], ["O", 0.3626, 0.9483, 0.4724], ["O", 0.9541, 0.0188, 0.7321], ["Si", 0.2184, 0.0463, 0.6541], ["Si", 0.0364, 0.9274, 0.7083], ["La", 0.61, 0.7731, 0.6163], ["La", 0.441, 0.403, 0.7786], ["La", 0.48, 0.2944, 0.5237], ["O", 0.4914, 0.3271, 0.9583], ["O", 0.7689, 0.0323, 0.9325], ["O", 0.1105, 0.865, 0.7423], ["La", 0.1037, 0.2477, 0.9048], ["O", 0.5545, 0.5369, 0.8291], ["O", 0.9458, 0.1971, 0.6169], ["O", 0.4888, 0.1049, 0.6999], ["O", 0.3268, 0.1541, 0.5024], ["O", 0.6819, 0.9057, 0.573], ["O", 0.1292, 0.4314, 0.8611], ["O", 0.8695, 0.701, 0.5092], ["La", 0.7931, 0.5616, 0.5515], ["O", 0.7857, 0.2192, 0.8358], ["O", 0.0292, 0.8062, 0.9469], ["O", 0.1966, 0.0816, 0.8801], ["O", 0.5043, 0.9373, 0.8906], ["O", 0.9541, 0.4507, 0.4945], ["O", 0.2779, 0.7295, 0.6848], ["O", 0.8401, 0.6478, 0.7169], ["O", 0.9056, 0.3904, 0.8979], ["La", 0.9599, 0.7785, 0.6082], ["Si", 0.7922, 0.2528, 0.5506], ["O", 0.5239, 0.5082, 0.4985], ["Si", 0.868, 0.2985, 0.6319], ["O", 0.7964, 0.4288, 0.9649], ["O", 0.6484, 0.6538, 0.978], ["O", 0.2144, 0.8698, 0.9031], ["Si", 0.8844, 0.1201, 0.841], ["O", 0.0327, 0.9203, 0.8622], ["O", 0.2274, 0.574, 0.5628], ["Si", 0.2024, 0.4167, 0.8192], ["Si", 0.0514, 0.3662, 0.7398], ["O", 0.5333, 0.6245, 0.5676], ["O", 0.3989, 0.5653, 0.7329], ["O", 0.3809, 0.2682, 0.7379], ["O", 0.052, 0.8065, 0.5413], ["Si", 0.6936, 0.6602, 0.9297], ["O", 0.9467, 0.4081, 0.6475], ["O", 0.7201, 0.0365, 0.6352], ["O", 0.946, 0.8709, 0.4726], ["O", 0.0756, 0.3952, 0.5596], ["O", 0.8423, 0.865, 0.9822], ["O", 0.8228, 0.9958, 0.8394], ["O", 0.4197, 0.0416, 0.8227], ["O", 0.631, 0.3132, 0.7873], ["O", 0.8265, 0.6608, 0.9201], ["Si", 0.9225, 0.4129, 0.9468], ["Si", 0.2676, 0.0302, 0.4986], ["O", 0.6153, 0.5202, 0.735], ["O", 0.6281, 0.5575, 0.9073], ["O", 0.7184, 0.8228, 0.6795], ["La", 0.8592, 0.8772, 0.9091], ["La", 0.4051, 0.1102, 0.8903], ["Si", 0.3688, 0.143, 0.7191], ["Si", 0.9914, 0.7618, 0.5001], ["Si", 0.5202, 0.6057, 0.7138], ["La", 0.3002, 0.5969, 0.8814], ["O", 0.5881, 0.8003, 0.8119], ["O", 0.775, 0.2826, 0.6678], ["O", 0.579, 0.956, 0.7583], ["O", 0.9607, 0.2843, 0.961], ["Si", 0.5066, 0.8157, 0.912], ["O", 0.2378, 0.968, 0.5406], ["O", 0.7977, 0.3446, 0.589], ["Si", 0.0636, 0.4654, 0.6622], ["Si", 0.9216, 0.1389, 0.7529], ["O", 0.8044, 0.8288, 0.7564]]}, "structure_after_r2scan": {"lattice_angstrom": [[11.782, 0.0, 0.0], [0.0, 11.782, 0.0], [0.0, 0.0, 32.682]], "sites_fractional": [["Ga", 0.0293, 0.9815, 0.4408], ["In", 0.231, 0.2506, 0.4529], ["Ga", 0.0019, 0.5407, 0.4514], ["In", 0.3202, 0.7744, 0.4479], ["Ga", 0.4834, 0.0304, 0.4433], ["In", 0.7105, 0.2122, 0.455], ["Ga", 0.4666, 0.4628, 0.4447], ["In", 0.7358, 0.7534, 0.4591], ["As", 0.1073, 0.392, 0.4079], ["As", 0.3667, 0.1428, 0.3984], ["As", 0.1379, 0.8483, 0.4011], ["As", 0.3969, 0.6185, 0.4012], ["As", 0.6163, 0.3633, 0.4056], ["As", 0.8895, 0.1248, 0.4121], ["As", 0.6091, 0.8819, 0.4101], ["As", 0.8666, 0.6367, 0.4059], ["Ga", 0.9984, 0.2572, 0.3634], ["In", 0.2485, 0.9976, 0.3586], ["Ga", 0.9969, 0.7443, 0.36], ["In", 0.2456, 0.4983, 0.3601], ["Ga", 0.4997, 0.2502, 0.3584], ["In", 0.7538, 0.0029, 0.3631], ["Ga", 0.5086, 0.7544, 0.3595], ["In", 0.7477, 0.4965, 0.3612], ["As", 0.1151, 0.125, 0.3154], ["As", 0.385, 0.375, 0.3154], ["As", 0.1151, 0.625, 0.3154], ["As", 0.385, 0.875, 0.3154], ["As", 0.6151, 0.125, 0.3154], ["As", 0.885, 0.375, 0.3154], ["As", 0.6151, 0.625, 0.3154], ["As", 0.885, 0.875, 0.3154], ["Ga", 0.0, 0.0, 0.2704], ["In", 0.25, 0.25, 0.2704], ["Ga", 0.0, 0.5, 0.2704], ["In", 0.25, 0.75, 0.2704], ["Ga", 0.5, 0.0, 0.2704], ["In", 0.75, 0.25, 0.2704], ["Ga", 0.5, 0.5, 0.2704], ["In", 0.75, 0.75, 0.2704], ["As", 0.1151, 0.375, 0.2253], ["As", 0.385, 0.125, 0.2253], ["As", 0.1151, 0.875, 0.2253], ["As", 0.385, 0.625, 0.2253], ["As", 0.6151, 0.375, 0.2253], ["As", 0.885, 0.125, 0.2253], ["As", 0.6151, 0.875, 0.2253], ["As", 0.885, 0.625, 0.2253], ["Ga", 0.0, 0.25, 0.1802], ["In", 0.25, 0.0, 0.1802], ["Ga", 0.0, 0.75, 0.1802], ["In", 0.25, 0.5, 0.1802], ["Ga", 0.5, 0.25, 0.1802], ["In", 0.75, 0.0, 0.1802], ["Ga", 0.5, 0.75, 0.1802], ["In", 0.75, 0.5, 0.1802], ["As", 0.1151, 0.125, 0.1352], ["As", 0.385, 0.375, 0.1352], ["As", 0.1151, 0.625, 0.1352], ["As", 0.385, 0.875, 0.1352], ["As", 0.6151, 0.125, 0.1352], ["As", 0.885, 0.375, 0.1352], ["As", 0.6151, 0.625, 0.1352], ["As", 0.885, 0.875, 0.1352], ["Ga", 0.9969, 0.0004, 0.0916], ["In", 0.2501, 0.2558, 0.0892], ["Ga", 0.9997, 0.5007, 0.0907], ["In", 0.2599, 0.7405, 0.0877], ["Ga", 0.501, 0.9951, 0.0912], ["In", 0.7553, 0.2469, 0.0907], ["Ga", 0.4892, 0.5082, 0.0915], ["In", 0.7503, 0.7532, 0.0897], ["As", 0.1116, 0.3812, 0.0429], ["As", 0.3903, 0.1232, 0.046], ["As", 0.1085, 0.8705, 0.0468], ["As", 0.3797, 0.6091, 0.0386], ["As", 0.6089, 0.3777, 0.0538], ["As", 0.8803, 0.1138, 0.045], ["As", 0.6134, 0.877, 0.0451], ["As", 0.8937, 0.6313, 0.0452], ["Ga", 0.0197, 0.2209, 0.0062], ["In", 0.2185, 0.0291, 0.0114], ["Ga", 0.9624, 0.7895, 0.0008], ["In", 0.1597, 0.5135, 0.9803], ["Ga", 0.5221, 0.2453, 0.0068], ["In", 0.7322, 0.0065, 0.9959], ["Ga", 0.5155, 0.7326, 0.0028], ["In", 0.7332, 0.514, 0.0134], ["O", 0.103, 0.3817, 0.694], ["O", 0.0023, 0.6511, 0.7596], ["Si", 0.5573, 0.4636, 0.8732], ["O", 0.9322, 0.138, 0.8781], ["O", 0.7641, 0.1554, 0.7434], ["O", 0.9806, 0.5862, 0.5763], ["O", 0.6271, 0.1568, 0.9819], ["O", 0.1448, 0.7784, 0.6166], ["La", 0.6817, 0.6328, 0.7959], ["O", 0.3083, 0.2386, 0.9105], ["O", 0.0184, 0.584, 0.6814], ["O", 0.0696, 0.9698, 0.6673], ["O", 0.8395, 0.6933, 0.8326], ["O", 0.9073, 0.2441, 0.5292], ["O", 0.3603, 0.749, 0.6105], ["Si", 0.5095, 0.629, 0.517], ["O", 0.1328, 0.1443, 0.9775], ["La", 0.3714, 0.5196, 0.6113], ["O", 0.914, 0.8188, 0.6876], ["O", 0.4227, 0.3706, 0.5795], ["Si", 0.3101, 0.9578, 0.7953], ["O", 0.5717, 0.1206, 0.4752], ["O", 0.3623, 0.8321, 0.778], ["O", 0.6299, 0.3473, 0.8645], ["O", 0.1951, 0.9103, 0.8195], ["O", 0.2903, 0.0333, 0.7554], ["Si", 0.942, 0.5857, 0.7234], ["Si", 0.1294, 0.7417, 0.9228], ["La", 0.9323, 0.5448, 0.8703], ["La", 0.5962, 0.9982, 0.8316], ["O", 0.4998, 0.5961, 0.666], ["O", 0.0972, 0.2634, 0.4941], ["O", 0.3685, 0.3585, 0.4657], ["O", 0.1926, 0.5602, 0.8074], ["O", 0.2584, 0.4368, 0.9352], ["O", 0.1769, 0.074, 0.6099], ["Si", 0.5021, 0.8198, 0.7699], ["O", 0.2091, 0.6655, 0.9523], ["O", 0.3982, 0.707, 0.504], ["La", 0.6383, 0.032, 0.6999], ["O", 0.9365, 0.1076, 0.7963], ["Si", 0.7456, 0.0063, 0.5936], ["La", 0.7285, 0.3609, 0.7278], ["O", 0.7724, 0.4209, 0.8055], ["O", 0.6407, 0.7593, 0.9109], ["O", 0.4415, 0.4258, 0.8964], ["La", 0.7127, 0.2063, 0.9184], ["O", 0.8775, 0.9577, 0.5899], ["Si", 0.3656, 0.35, 0.9296], ["O", 0.7645, 0.6728, 0.5983], ["O", 0.9276, 0.4485, 0.7352], ["La", 0.027, 0.0844, 0.5712], ["O", 0.6941, 0.2964, 0.5142], ["O", 0.9689, 0.2337, 0.7317], ["O", 0.4321, 0.6826, 0.8935], ["Si", 0.6938, 0.3168, 0.8211], ["La", 0.2341, 0.7685, 0.5506], ["O", 0.1568, 0.0587, 0.4612], ["Si", 0.2615, 0.7852, 0.6437], ["O", 0.0635, 0.6718, 0.4777], ["O", 0.556, 0.1271, 0.8835], ["O", 0.7442, 0.1188, 0.5615], ["La", 0.941, 0.8325, 0.7984], ["Si", 0.7912, 0.7719, 0.7081], ["O", 0.2833, 0.917, 0.6572], ["O", 0.6335, 0.6783, 0.5032], ["O", 0.2357, 0.1192, 0.6867], ["Si", 0.1441, 0.9311, 0.8664], ["O", 0.5233, 0.7184, 0.7367], ["O", 0.112, 0.366, 0.7745], ["O", 0.0026, 0.4851, 0.948], ["O", 0.1397, 0.4827, 0.6236], ["O", 0.0945, 0.6594, 0.8848], ["O", 0.4667, 0.8149, 0.9588], ["La", 0.2128, 0.6888, 0.7479], ["O", 0.2871, 0.3744, 0.8285], ["Si", 0.0955, 0.5119, 0.5757], ["Si", 0.0055, 0.3396, 0.5156], ["O", 0.3599, 0.9438, 0.4696], ["O", 0.9221, 0.0081, 0.7265], ["Si", 0.1957, 0.0243, 0.6545], ["Si", 0.0066, 0.9145, 0.7056], ["La", 0.5897, 0.7571, 0.6158], ["La", 0.4219, 0.3858, 0.7763], ["La", 0.4673, 0.2845, 0.523], ["O", 0.4476, 0.3257, 0.9673], ["O", 0.7585, 0.0218, 0.9325], ["O", 0.0821, 0.8578, 0.7405], ["La", 0.0963, 0.2329, 0.9003], ["O", 0.5281, 0.5205, 0.83], ["O", 0.9308, 0.1984, 0.6164], ["O", 0.4583, 0.0881, 0.6993], ["O", 0.3223, 0.1468, 0.5017], ["O", 0.6565, 0.9087, 0.5807], ["O", 0.0809, 0.4064, 0.854], ["O", 0.8546, 0.7071, 0.5059], ["La", 0.7837, 0.5557, 0.5484], ["O", 0.7553, 0.1951, 0.8343], ["O", 0.0234, 0.7948, 0.9476], ["O", 0.1778, 0.0572, 0.8808], ["O", 0.496, 0.9019, 0.8853], ["O", 0.9416, 0.4466, 0.4931], ["O", 0.2581, 0.7017, 0.6822], ["O", 0.8137, 0.63, 0.7119], ["O", 0.8646, 0.3757, 0.8987], ["La", 0.9418, 0.7708, 0.6079], ["Si", 0.7784, 0.2461, 0.5489], ["O", 0.5096, 0.5006, 0.4977], ["Si", 0.8519, 0.3016, 0.6295], ["O", 0.7866, 0.3978, 0.9717], ["O", 0.6357, 0.6321, 0.9767], ["O", 0.2044, 0.8458, 0.9009], ["Si", 0.8628, 0.1035, 0.8386], ["O", 0.0126, 0.896, 0.8636], ["O", 0.2106, 0.5679, 0.5586], ["Si", 0.1658, 0.4255, 0.8155], ["Si", 0.0336, 0.3528, 0.7353], ["O", 0.5166, 0.615, 0.5666], ["O", 0.3729, 0.5534, 0.7358], ["O", 0.3491, 0.2482, 0.7396], ["O", 0.0333, 0.8029, 0.543], ["Si", 0.6883, 0.64, 0.9298], ["O", 0.9299, 0.4136, 0.6413], ["O", 0.7143, 0.0505, 0.6385], ["O", 0.9487, 0.8821, 0.4736], ["O", 0.0621, 0.3877, 0.5577], ["O", 0.8367, 0.8606, 0.9836], ["O", 0.8024, 0.9785, 0.8397], ["O", 0.3904, 0.0207, 0.8276], ["O", 0.604, 0.2909, 0.7848], ["O", 0.8226, 0.6478, 0.9252], ["Si", 0.9027, 0.3906, 0.946], ["Si", 0.2608, 0.0266, 0.4931], ["O", 0.588, 0.5071, 0.736], ["O", 0.6403, 0.5359, 0.9023], ["O", 0.6914, 0.813, 0.6788], ["La", 0.847, 0.8633, 0.91], ["La", 0.3853, 0.0587, 0.901], ["Si", 0.3396, 0.1236, 0.7202], ["Si", 0.9791, 0.7669, 0.4995], ["Si", 0.4925, 0.5928, 0.715], ["La", 0.2883, 0.5734, 0.8771], ["O", 0.5664, 0.7834, 0.8116], ["O", 0.7596, 0.2943, 0.6655], ["O", 0.5519, 0.9427, 0.7594], ["O", 0.9573, 0.2656, 0.9568], ["Si", 0.5013, 0.7882, 0.9114], ["O", 0.2096, 0.9583, 0.5307], ["O", 0.7821, 0.3414, 0.586], ["Si", 0.0469, 0.4619, 0.6589], ["Si", 0.8958, 0.127, 0.749], ["O", 0.7799, 0.8077, 0.7554]]}, "definitions": "The barrier for holes is the channel's valence edge less the insulator's, and that for electrons is the insulator's conduction edge less the channel's. By our own rule, the glass's valence edge passes over one filled level for every 20 anions, which in oxides usually puts it 0.2 to 0.7 eV under the highest, and with nitrogen can put it further. Its conduction edge passes over up to as many empty levels that are spread over fewer than ten atoms.", "run_times": ["r²SCAN and HSE06 on the channel's crystal in our DFT code (8 atoms): 279 s on 16 vCPUs (AMD EPYC).", "melt, quench and vibrations of the glass with PET-MAD, 6 runs (112 atoms): 1,949 to 2,708 s each on 4 vCPUs (AMD EPYC).", "r²SCAN relaxation of the glass in our DFT code, 6 runs (112 atoms): 209 to 543 s each on 16 vCPUs (AMD EPYC).", "levels of the glass in our DFT code, once with HSE06 and twice with dielectric-dependent PBE0, 6 runs (112 atoms): 307 to 638 s each on 16 vCPUs (AMD EPYC).", "melt and quench of the insulator on the channel with PET-MAD, 10 runs (240 atoms): 573 to 1,141 s each on 16 vCPUs (AMD EPYC, Intel Xeon).", "r²SCAN relaxation of the stack in our DFT code, 10 runs (240 atoms): 208 to 1,021 s each on 16 vCPUs (AMD EPYC, Intel Xeon)."]}